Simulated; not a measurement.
{"material": "amorphous Al₀.₆Nb₀.₄O₁.₉ on 4H-SiC", "family": "amorphous insulators on GaN and silicon carbide", "design": {"channel": "4H-SiC", "host": "Al", "guest": "Nb", "share": 0.4, "nitrogen": 0}, "what": "band alignment of amorphous Al₀.₆Nb₀.₄O₁.₉ on 4H-SiC(0001)", "method": "The line-up is the mean of 10 stacks in r²SCAN, and the insulator's edges are the median of 6 vibrating cells in dielectric-dependent PBE0. All were quenched with the learned potential PET-MAD. The channel's edges are HSE06's, with spin–orbit coupling. The code is our DFT code, but for the channel's lattice and spin–orbit shift and the permittivity, which are VASP's. The interfaces are abrupt, with no interlayer. A stack has a gap if r²SCAN gives it over 0.3 eV at its one k-point. The others are averaged in, and the barriers are unsound if they are the majority. VASP is version 6.6.1, in our patched build r9 for the channel, and our patched build r10 for the permittivity. Stacks and cells of the glass are tested by their structures, with limits of our own, and those that fail are left out of the means. A stack fails if no chain of bonds leads through its insulator, if it holds a molecule of N₂, or if it partly crystallised. A cell of the glass fails for either of the last two reasons, and also counts as partly crystallised if neighbouring cations' bond-order vectors q₆ overlap by over 0.5 on average. One with a bond between two anions is also run in r²SCAN on 2×2×2 k-points, and fails unless it has a gap of at least 0.5 eV there. Any that fail several tests are counted under only one. The method's own check against measurements was made without these tests. In 5 of the 6 cells of the glass that count, the conduction edge passes over a different number of empty levels in the snapshot than at rest, so its shift with the vibrations is partly a change of level. PET-MAD gives forces in two ways, as the gradient of its energy and by a quicker direct prediction, which needn't agree with it. The glass alone was quenched with the gradient. The stacks, and the glasses in the method's own check against measurements, were quenched with the direct forces. On average, the middles of the stacks' films are 94% as dense as the glass. The optical permittivity is from r²SCAN in VASP.", "check_against_measurements": {"summary": "Barriers for holes were compared with 18 photoemission values from three groups, mostly of simple oxides on GaN. A change of insulator within one group's values was 0.63 eV off, against 1.03 eV for predicting no change, but among the metal oxides alone it was hardly better than predicting no change. Barriers for electrons failed the same check (1.6 eV off, no better than no change), and oxynitrides, the interface's own dipole and the other properties are unchecked.", "properties": {"barrier for holes": {"bar": "missed, with an error in a change of 0.63 eV, where 0.5 was allowed and predicting no change gives 1.03", "least_change_taken_as_resolved": "0.65 eV"}}, "failed": {"barrier for electrons": "an error in a change of 1.63 eV, against a bar of 0.50 and 1.60 for predicting no change"}}, "known_limit": "Against 12 measured cases on GaN and SiC, ten of this method's conduction edges were within about 0.8 eV, as often high as low. MgO's was about 3 eV too low, and that of an oxide of Al and Ti 1.5 eV too high. So a change in the barrier for electrons between insulators was no better than predicting none.", "caveats": ["By our own rule, a cell is partly crystallised if its cations' strongest Bragg peak is over half a perfect crystal's. Glassy ones have 0.15 to 0.4 of it, and some lie between.", "The hybrid's gaps of these glasses can miss those of real films by about 2 eV either way. Silica's is 9.9 eV against a measured 8.9 (Afanas'ev and Stesmans, 2000), and MgO's barriers on GaN are 2.3 eV for holes and 0.1 for electrons, against a measured 1.2 and 2.8 (Supardan and colleagues, 2019)."], "against_photoemission": "This very pair wasn't compared. In the check's Al₂O₃ on 4H-SiC, the insulator's conduction edge over the channel's valence edge is 0.82 eV below one group's measured value, and the barrier for holes is 0.71 eV above one group's measured value. This design may miss by another amount.", "percent_of_stacks_with_a_gap": 100.0, "channel_gap_ev": 3.137, "values": {"electron_barrier_ev": -0.054, "hole_barrier_ev": 2.827, "insulator_gap_ev": 5.91, "density_g_cm3": 3.545, "optical_permittivity": 3.342}, "standard_errors_of_sampling": {"electron_barrier_ev": 0.1, "hole_barrier_ev": 0.09, "insulator_gap_ev": 0.071, "density_g_cm3": 0.051, "optical_permittivity": 0.037}, "tests_of_the_structures": {"stacks": {"calculated": 10, "passed": 10}, "cells_of_the_glass": {"calculated": 6, "passed": 6}}, "definitions": "The barrier for holes is the channel's valence edge less the insulator's, and that for electrons is the insulator's conduction edge less the channel's. By our own rule, the glass's valence edge passes over one filled level for every 20 anions, which in oxides usually puts it 0.2 to 0.7 eV under the highest, and with nitrogen can put it further. Its conduction edge passes over up to as many empty levels that are spread over fewer than ten atoms.", "run_times": ["r²SCAN and HSE06 on the channel's crystal in our DFT code (8 atoms): 8 s on 16 vCPUs (Intel Xeon).", "melt and quench of the insulator on the channel with PET-MAD, 10 runs (284 atoms): 1,084 to 2,249 s each on 16 vCPUs (AMD EPYC).", "r²SCAN relaxation of the stack in our DFT code, 10 runs (380 atoms): 243 to 581 s each on 16 vCPUs (Intel Xeon).", "melt, quench and vibrations of the glass with PET-MAD, on its energy's gradient, 6 runs (110 atoms): 4,054 to 4,277 s each on 4 vCPUs (AMD EPYC).", "r²SCAN relaxation of the glass in our DFT code, 6 runs (110 atoms): 140 to 361 s each on 16 vCPUs (AMD EPYC, Intel Xeon).", "levels of the glass in our DFT code, once with HSE06 and twice with dielectric-dependent PBE0, 6 runs (110 atoms): 184 to 586 s each on 16 vCPUs (AMD EPYC, Intel Xeon)."]}